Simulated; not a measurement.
{"formula": "Cs2MgFe(CN)6", "space_group": "Fm-3m", "property": "lattice thermal conductivity", "of": {"temperature_K": 300}, "method": {"name": "the phonons' Boltzmann equation with three-phonon, four-phonon and isotope scattering, and wave-like tunnelling between branches, on forces from r²SCAN", "program": "The DFT code, phono3py 4.13 and FourPhonon 1.3, with our own scripts for the force constants", "known_error": "In our tests near 300 K, some in PBEsol, crystals that were too anharmonic for this method or had imaginary modes came out at 0.3 to 4 times the measured value."}, "notes": ["The crystal is taken as perfectly ordered, and any mixing of its elements on one kind of site, as in a solid solution, would usually lower the conductivity, and greatly if their masses differ widely.", "Wavevectors q are in the reciprocal axes of the conventional cell.", "The remaining notes are on the crystal's structure and ground state.", "The gap in r²SCAN is typically 20 to 30% too narrow, by our tests."], "caution": "Some of these results are doubtful; see the notes after them.", "structure": {"cell": {"a": 10.385}, "sites": [["Cs", "8c", 0.25, 0.25, 0.25], ["Mg", "4a", 0, 0, 0], ["Fe", "4b", 0.5, 0.5, 0.5], ["C", "24e", 0.3192, 0, 0], ["N", "24e", 0.2068, 0, 0]], "relaxed_in": "r²SCAN", "starting_structure": "a calculated one from the Materials Project"}, "values": {"conductivity_W_per_m_K": null}, "ground_state": {"method": "r²SCAN", "program": "dft", "energy_above_hull_meV_per_atom": 0, "magnetic_order": "none"}, "notes_on_the_results": {"notes": ["The conductivity isn't settled, since the calculation gives its phonons a mean width of 10.1% of their frequencies, which is too wide for the method, whose limit is 8%. That width may be the method's error, since the crystal has stiff bonds, with phonons up to 2195 cm⁻¹, and where such bonds swing, as in a molecular ion, this method can overstate four-phonon scattering. Without four-phonon scattering, whose calculated rates are unsure once they are so high, the mean width would be 3.5%. The fitted force constants give no imaginary phonon.", "The solution itself came to 1.15 W/(m K), as a mean over directions. That and the figures below may be far off, and count as no values. In our tests, crystals that were too anharmonic mostly came out at 0.4 to 0.9 times their measured conductivities, but CuI at 4 times. The force constants were fitted to the forces in 40 randomly displaced supercells, with Born charges found by perturbation theory with r²SCAN.", "The heat capacity is 1.68 MJ/(m³ K). In displacements as large as classical thermal motion's, the cubic forces are 16% of the harmonic ones. The strongest bonds set that figure, which says little of a loosely held atom. Over all the modes, most of which carry little heat, the phonons' widths are on average 10.1% of their frequencies, and would be 3.5% without four-phonon scattering. Four-phonon collisions make 43% of the scattering of those that carry the heat.", "Half of the heat is carried by phonons below 111 cm⁻¹, and nine tenths below 206, in a spectrum that reaches 2195 and whose widest gap runs from 629 to 2123. Half is carried by free paths of over 1.6 nm, in modes that hold 6.1% of the heat capacity. Half is carried by phonons that are faster than 2.9 km/s, and half by those that live longer than 0.47 ps. These medians follow whichever modes still carry the heat, so more scattering can raise them.", "By frequency, in steps of 25 cm⁻¹ from zero, the shares of the heat are 10, 10, 9, 16, 16, 14, 4, 9, 6 and 1%, with 4% above 250. By branch, counted from the lowest at each wavevector, the first 6 carry 8, 6, 4, 0, 0 and 2%, and the other 42 together 79%.", "These are the 8 modes with the largest shares of the heat on this mesh of 343 wavevectors, each with its number of equivalent wavevectors, its frequency, speed and lifetime, and their joint share: branch 3 at q = (1/7, 1/7, 1/7), ×8, 32 cm⁻¹, 2.8 km/s, 5.4 ps, 3.7%; branch 1 at q = (1/7, 1/7, 1/7), ×8, 23 cm⁻¹, 2.0 km/s, 11 ps, 3.6%; branch 2 at q = (1/7, 1/7, 1/7), ×8, 23 cm⁻¹, 2.0 km/s, 11 ps, 3.6%; branch 12 at q = (5/7, 1/7, 1/7), ×24, 133 cm⁻¹, 6.0 km/s, 0.56 ps, 3.2%; branch 11 at q = (5/7, 3/7, 1/7), ×48, 118 cm⁻¹, 4.3 km/s, 0.46 ps, 2.8%; branch 12 at q = (5/7, 3/7, 1/7), ×48, 130 cm⁻¹, 4.1 km/s, 0.46 ps, 2.7%; branch 12 at q = (3/7, 1/7, 1/7), ×24, 126 cm⁻¹, 5.5 km/s, 0.41 ps, 2.4%; branch 11 at q = (4/7, 2/7, 2/7), ×24, 111 cm⁻¹, 4.5 km/s, 0.59 ps, 2.0%. The modes nearest Γ also stand for the longer waves that the mesh misses, so their shares, and those of the lowest frequencies, depend on the mesh. The four-phonon rates are sampled at random, so the lifetime and share of a mode that is scattered mostly that way can be far off.", "It would be 70% higher without four-phonon scattering, the same with one isotope of each element, and 2% lower by relaxation times, which treat every collision as resisting the flow. Tunnelling between modes gives 39% of it, or 0.45 W/(m K), which is left out of the shares of the heat above. Our own correction for the longest sound waves, which phono3py's mesh samples poorly, gives 4% of the conductivity. In grains of 100 nm, whose walls scatter every phonon, it is 1.12 W/(m K), or 97% as much. Of the heat in those grains, tunnelling aside, half is carried below 111 cm⁻¹ and nine tenths below 208, and the lowest three branches carry 16%. Tunnelling isn't calculated again for the mean values without four-phonon scattering, with one isotope of each element and in grains, but is held at 0.45 W/(m K).", "By the fitted force constants, the lowest optical mode at Γ is 40 cm⁻¹, with 100% of its kinetic energy on Cs; and the lowest mode of the waves that double the cell, at X, is 33 cm⁻¹, moving the atoms mostly across the wavevector, with 100% of its kinetic energy on Cs. Under 40 cm⁻¹ the fit can be off by tens of cm⁻¹, and can hide a weak instability.", "At 300 K its phonons are strongly damped. Heat then also shifts their frequencies, which is left out, and can change the value by a third or more. The widths and the four-phonon share may be too high, and the conductivity too low, since the crystal has stiff bonds, with phonons up to 2195 cm⁻¹, and where such bonds swing, as in a molecular ion, this method can overstate four-phonon scattering.", "A separate calculation of its harmonic spectrum, by frozen waves, found no imaginary mode at its own wavevectors."]}, "run_times": {"this_property": ["Drawing of randomly displaced supercells: 1 s on 4 vCPUs (AMD EPYC).", "r²SCAN single point, 26 runs: from 12 s (48 atoms, 4 k-points) to 27 s (80 atoms, 2 k-points) on 4 vCPUs (AMD EPYC), summing to 7.5 min.", "r²SCAN single point, 18 runs: from 9 s (64 atoms, 4 k-points) to 27 s (80 atoms, 2×2×2 k-mesh) on 16 vCPUs (AMD EPYC), summing to 3.9 min.", "r²SCAN DFPT permittivity and Born charges with their ground state (16 atoms, 3×3×3 k-mesh, further k-points of its own for the field's response): 19 s on 4 vCPUs (AMD EPYC).", "phono3py and FourPhonon, phonon Boltzmann transport with three-phonon scattering and randomly sampled four-phonon processes, after a fit of force constants to given forces (16 atoms, 343 three-phonon q-points): 43 s on 16 vCPUs (AMD EPYC).", "Together these used 1.8 vCPU-hours."]}}